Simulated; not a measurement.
{"formula": "SnCl4·5H2O", "space_group": "C2/c", "property": "Mössbauer parameters", "of": {"nucleus": "119Sn"}, "method": {"name": "r²SCAN+rVV10", "program": "dft", "known_error": "In our tests its isomer shifts missed 27 measured ones by 0.12 mm/s on average, and its splittings were typically a quarter off, and too large for tin(II)."}, "notes": ["The parameters are for atoms at rest. Velocities are for the γ ray of 23.87 keV. The splitting has the sign of eQVzz, for the excited level's tabulated quadrupole moment Q of −132 mb (Stone, IAEA, INDC(NDS)-0833, 2021).", "The isomer shift is against CaSnO₃ or SnO₂, from the density at the nucleus by a straight line that is fitted to the measured shifts of 27 sites. How well it ranks similar crystals hasn't been tested.", "Spin–orbit coupling is left out, which can move the gradients at and beside Sn. In our tests it moved some heavy elements' by next to nothing, and Bi's in Bi₂Se₃ by over half.", "The remaining notes are on the crystal's structure and ground state.", "In a crystal of molecules, the gap in r²SCAN+rVV10 was typically 35 to 45% narrower than by G₀W₀ in our tests."], "values": {"sites": {"Sn": {"isomer_shift_mm_per_s": 0.42, "quadrupole_splitting_mm_per_s": 0.22, "Vzz_1e21_V_per_m2": -2.61, "asymmetry": 0.29, "Vzz_axis": "at 83° to its shortest bond (to O)"}}}, "structure": {"cell": {"a": 12.274, "b": 9.69, "c": 8.51, "beta": 105.08}, "sites": [["Sn", "4e", 0, 0.2407, 0.25], ["O", "4e", 0, 0.6858, 0.25], ["O", "8f", 0.0795, 0.0725, 0.3917], ["O", "8f", 0.1434, 0.1145, 0.7094], ["H", "8f", 0.0301, 0.3749, 0.8417], ["H", "8f", 0.0964, 0.1948, 0.7221], ["H", "8f", 0.1125, 0.0805, 0.5118], ["H", "8f", 0.116, 0.002, 0.3366], ["H", "8f", 0.2207, 0.1475, 0.747], ["Cl", "8f", 0.115, 0.4023, 0.437], ["Cl", "8f", 0.14, 0.2243, 0.0969]], "relaxed_in": "r²SCAN+rVV10", "starting_structure": "a measured one from the Crystallography Open Database"}, "ground_state": {"method": "r²SCAN+rVV10", "program": "dft", "energy_above_hull_meV_per_atom": 0, "magnetic_order": "none"}, "notes_on_the_results": {"notes": ["By Löwdin's projections, Sn's valence shell holds 0.97 s and 1.65 p electrons, of which the p orbital along the axis of Vzz holds 0.58 electrons, and the two across it 0.53 each on average. These counts move charge from anions to cations, so they compare only between sites with like neighbours, and to about 0.03 electron. In our tests an imbalance of under 0.2 electron followed the gradient poorly. In a few test crystals an s electron was worth about +3.6 mm/s of shift, and a p electron −0.4."]}, "run_times": {"this_property": ["r²SCAN+rVV10 single point with electric field gradients (40 atoms, 84 k-points): 14 s on 16 vCPUs (AMD EPYC).", "r²SCAN+rVV10 single point (40 atoms, 84 k-points): 21 s on 16 vCPUs (AMD EPYC).", "Together these used 9.3 vCPU-minutes."]}}